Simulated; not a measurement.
{"formula": "BaAu2SiS4", "space_group": "I222", "property": "relaxed structure and formation energy", "method": {"name": "r²SCAN+rVV10", "program": "our DFT code", "known_error": "On compounds with a large volume per atom in our tests, it missed measured formation enthalpies by 0.06 eV per atom and volumes by 1.7% on average. Its competing phases and elements may have used any of our builds. Put on one zero, their energies agreed within 0.13 meV per atom in nine of ten, but about one magnetic run in fifty ended in another state."}, "notes": ["A learned potential took the relaxation's first steps, and DFT finished it. No distortion of lower symmetry was looked for, except any that an order of spins or orbitals brings, so the crystal may be unstable against one.", "The values with spin–orbit coupling rest on a further run, with no atom moved. All the others leave it out. In our tests on six compounds, our DFT code and VASP differed by 0.01 eV per atom on average in the coupling's effect on the formation energy.", "The hull is built from a list of measured and predicted phases of these elements, in the same method. Most of those were relaxed by a learned potential and then loosely by DFT, which in a few left the potential's cell as it was.", "In our tests the cohesive energies of 22 transition metals missed by 0.4 eV per atom on average, and a compound carries its elements' errors in proportion.", "The formation energy is relative to bcc Ba, fcc Au, diamond Si and orthorhombic S₈.", "Our list of phases has no other structure of this formula, so none was compared.", "The gap in r²SCAN+rVV10 is typically 20 to 30% too narrow, by our tests."], "values": {"formation_energy_eV_per_atom": -0.983, "energy_above_hull_meV_per_atom": 29, "cohesive_energy_eV_per_atom": 4.35, "band_gap_eV": 1.13, "gap_is_direct": false, "least_direct_gap_eV": 1.6, "density_g_per_cm3": 5.95, "volume_Å3_per_atom": 23.99, "magnetic_order": "none", "formation_energy_with_spin_orbit_eV_per_atom": -0.972, "band_gap_with_spin_orbit_eV": 1.08, "least_direct_gap_with_spin_orbit_eV": 1.55, "dimensions_of_bonding": 3, "is_polar": false, "nearest_neighbours_Å": {"Si–S": 2.15, "Au–S": 2.34, "Ba–S": 3.25}, "neighbours": {"Ba": "8 S (4 at 3.25 and 4 at 3.45 Å)", "Au": "4 S (2 at 2.34 and 2 at 3.10 Å, the nearest two 171° apart) and 1 Au at 2.89 Å [AuS₄, with angles of 85, 99, 130 and 171°; 2 more S at 3.56 Å]", "Si": "4 S at 2.15 Å [SiS₄ tetrahedron]", "S": "1 Si at 2.15 Å, 2 Au at 2.34 and 3.10 Å and 2 Ba at 3.25 and 3.45 Å"}, "shortest_distances_of_other_pairs_Å": {"Au–Si": 3.45, "Ba–Si": 4.0}, "lowest_mixture_of_other_formulas": [{"formula": "BaSi2S5", "space_group": "Fd-3m", "share_of_atoms": 0.333, "formation_energy_eV_per_atom": -1.289, "structure_is_by_analogy": true}, {"formula": "Ba2SiS4", "space_group": "P2_1/m", "share_of_atoms": 0.292, "formation_energy_eV_per_atom": -1.919, "structure_is_by_analogy": true}, {"formula": "AuS", "space_group": "C2/m", "share_of_atoms": 0.25, "formation_energy_eV_per_atom": -0.089, "structure_is_from": "our own calculations"}, {"formula": "Au", "share_of_atoms": 0.125}], "energy_above_that_mixture_meV_per_atom": 29}, "structure": {"cell": {"a": 6.27, "b": 7.654, "c": 7.998}, "sites": [["Ba", "2a", 0, 0, 0], ["Au", "4j", 0, 0.5, 0.1807], ["Si", "2c", 0, 0, 0.5], ["S", "8k", 0.1894, 0.1667, 0.6567]], "relaxed_in": "r²SCAN+rVV10", "before_relaxation": {"source": "a calculated one, made by putting other elements into a structure from the Materials Project or the Crystallography Open Database and relaxing it with the learned potential PET-OMat", "space_group": "I222", "cell": {"a": 6.336, "b": 7.909, "c": 8.164}, "sites": [["Ba", "2a", 0, 0, 0], ["Au", "4j", 0, 0.5, 0.1791], ["Si", "2c", 0, 0, 0.5], ["S", "8k", 0.1899, 0.1603, 0.657]]}}, "notes_on_the_results": {"notes": ["Through its 8 S, Ba shares edges with 8 Au and 2 Si, and corners with 8 Ba and 4 Si. Through its 4 S, Au shares edges with 4 Ba, and corners with 4 Au (Au–S–Au 137°) and 4 Si. Through its 4 S, Si shares edges with 2 Ba, and corners with 4 Ba and 8 Au.", "No moments survive from a start with parallel spins.", "The band gap is indirect, from the zone-boundary point k = (0, 0, 1) to Γ. The least direct gap lies at the zone-boundary point k = (0, 0, 1). Here k is in the reciprocal axes of the conventional cell."]}, "run_times": {"relaxation_and_ground_state": ["Our DFT code, r²SCAN+rVV10 single point, 3 runs (8 atoms): from 7 s (32 k-points) to 17 s (6×6×6 k-mesh) on 4 vCPUs (AMD EPYC), summing to 34 s.", "Our DFT code, r²SCAN+rVV10 relaxation (8 atoms, 45 k-points, 6 steps): 15 s on 4 vCPUs (AMD EPYC).", "Our DFT code, r²SCAN+rVV10 single point with band energies, 2 runs (8 atoms, 45 k-points): 9 s (bands at 8 k-points) and 18 s (bands at 75 k-points) on 4 vCPUs (AMD EPYC).", "Our DFT code, r²SCAN+rVV10+SOC single point with band energies (8 atoms, 32 k-points, bands at 10 k-points): 9 s on 16 vCPUs (AMD EPYC).", "Together these used 7.5 vCPU-minutes."]}}